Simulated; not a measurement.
{"formula": "KAmGeS4", "space_group": "P2_1", "property": "orbital make-up of the electronic states", "method": {"name": "r²SCAN+rVV10, with Löwdin's projections of the states", "program": "our DFT code", "known_error": "In our tests on 61 crystals, our DFT code and VASP agreed within 0.05 eV on a centre and 1 point on a share nine times in ten, but another choice of orbitals often changes a share by 10 to 60% of itself, and typically moves a centre by 0.1 eV, or by 0.3 for an early metal's d and 0.7 for a metal's p."}, "notes": ["Our DFT code projects the states on free atoms' orbitals, made orthogonal by Löwdin's method, and our own script averages over energy, so counts and shares are approximate.", "A shell's centre is the mean energy of the middle 80% of its filled states, over all its element's atoms, and its marks are the means around their 10% and 90% points. Its count includes its share of the bonds, so a formally empty shell has one too.", "Energies are from the valence-band top, and states are counted down to −12 eV, or −17 for K 3p, Am 6d, Ge 4s, Ge 4p and S 3p. A shell may have gaps between its marks, so its centre is a mean and needn't be a level. Weight in a distant band can pull a mark far out, and the centre too.", "In reality the 5f states of Am are much changed by spin–orbit coupling and by correlation, which are left out, so their figures are only a rough guide.", "The shares of the highest filled and the lowest empty state are means over any states that are degenerate with them. Those within 0.3 eV can differ, since a flatter band nearby can outweigh that state.", "The rest of the states lies in shells that aren't named, such as most elements' outer s, or in no orbital, as between the atoms. Most metals' empty p shells aren't projected on, so their neighbours' counts and shares take in part of that weight.", "The d shell of Am is wide enough to take in part of the neighbours' states, so its weight in the filled states can be too high.", "The remaining notes are on the crystal's structure and ground state.", "Nearly all the compounds of Am from which the hull is built are copies of like elements' compounds, so a missing competing phase is likelier than usual.", "A partly filled 5f shell has several states in r²SCAN, and a calculation can end in one that is up to 0.1 eV per atom above the lowest, with another gap and another ranking of the magnetic orders. In our tests against measurement, r²SCAN bound trivalent americium too weakly, by about 0.8 eV for each Am atom, and tetravalent by 0.4. So it can make americium divalent where it really isn't.", "The ground state's moments on americium are the spins alone, without the orbital moments that spin–orbit coupling brings. In trivalent americium, the usual kind, the orbital moment cancels the spin, so americium may really have no moment.", "r²SCAN puts the filled 5f levels of americium too high and the empty ones too low, so the real gap may be much wider than r²SCAN's.", "The ground state's two gaps alone don't show whether spin–orbit coupling has inverted the bands.", "With spin–orbit coupling a gap in r²SCAN+rVV10 is usually too narrow, unless the bands are inverted, so it needn't be nearer the real one than the gap without.", "r²SCAN+rVV10 can choose the wrong magnetic order, or give one to a crystal that really has none."], "caution": "The crystal's structure or ground state is in some doubt; see the notes after the results.", "values": {"filled_shells": {"K 3p": {"electrons_per_atom": 6.0, "centre_eV": -13.33, "lower_mark_eV": -13.4, "upper_mark_eV": -13.1}, "Am 6d": {"electrons_per_atom": 1.9, "centre_eV": null, "lower_mark_eV": null, "upper_mark_eV": -1.4}, "Am 5f": {"electrons_per_atom": 6.3, "centre_eV": -0.8, "lower_mark_eV": -1.8, "upper_mark_eV": -0.2}, "Ge 4s": {"electrons_per_atom": 1.1, "centre_eV": -10.17, "lower_mark_eV": -14.2, "upper_mark_eV": -6.9}, "Ge 4p": {"electrons_per_atom": 2.2, "centre_eV": null, "lower_mark_eV": null, "upper_mark_eV": -3.2}, "S 3p": {"electrons_per_atom": 4.6, "centre_eV": -2.33, "lower_mark_eV": -4.8, "upper_mark_eV": -1.0}}, "shares_within_0.3_eV_of_the_valence_band_top_percent": {"Am 5f": 68, "S 3p": 28, "Am 6d": 1, "the rest": 2}, "shares_within_0.3_eV_of_the_conduction_band_bottom_percent": {"Am 5f": 75, "S 3p": 21, "Am 6d": 2, "the rest": 2}, "shares_of_the_highest_filled_state_percent": {"Am 5f": 57, "S 3p": 39, "Am 6d": 2, "the rest": 2}, "shares_of_the_lowest_empty_state_percent": {"Am 5f": 82, "S 3p": 13, "Am 6d": 3, "the rest": 1}, "other_spins_edge_below_the_valence_band_top_eV": 0.58, "other_spins_edge_above_the_conduction_band_bottom_eV": 2.12, "top_and_bottom_have_opposite_spins": false}, "structure": {"cell": {"a": 6.584, "b": 6.706, "c": 8.494, "beta": 107.61}, "sites": [["K", "2a", 0.2378, 0, 0.4366], ["Am", "2a", 0.2657, 0.0248, 0.9432], ["Ge", "2a", 0.2812, 0.4793, 0.1819], ["S", "2a", 0.0717, 0.4217, 0.9275], ["S", "2a", 0.0825, 0.472, 0.3464], ["S", "2a", 0.4725, 0.7428, 0.7726], ["S", "2a", 0.4771, 0.7522, 0.2091]], "relaxed_in": "r²SCAN+rVV10", "starting_structure": "a guess, made by putting other elements into another crystal's structure, with its cell estimated from like compounds, by learned potentials and a fit to DFT's volumes"}, "ground_state": {"method": "r²SCAN+rVV10", "program": "our DFT code", "energy_above_hull_meV_per_atom": 0, "magnetic_order": "ferromagnetic", "kind_of_order_is_decided_in_this_method": false}, "notes_on_the_results": {"notes": ["Part of Am 6d lies far down, among the s bands, which pull its lower mark down to −12.8 eV, and can pull its centre too, which comes out at −4.93 eV, so neither is given as a value.", "Part of Ge 4p lies far down, among the s bands, which pull its lower mark down to −12.4 eV, and can pull its centre too, which comes out at −6.46 eV, so neither is given as a value.", "The highest energy at which K 3p holds most of the states is −13.18 eV, and the next band begins 0.50 eV above that.", "The remaining notes are on the crystal's structure and ground state.", "The magnetic order is undecided, since the lowest states are too close to rank with confidence."]}, "run_times": {"this_property": ["Our DFT code, r²SCAN+rVV10 single point with density of states (14 atoms, 100 k-points, 567-point k-mesh for the density of states, spin-polarised): 4.1 min on 16 vCPUs (Intel Xeon)."]}}